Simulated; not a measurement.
{"formula": "YAlO3", "space_group": "P6_3/mmc", "property": "relaxed structure and ground state", "method": {"name": "BEEF-vdW", "program": "VASP 6.6.1", "in_general": "The crystal is relaxed with density functional theory in VASP, a plane-wave PAW code, using BEEF-vdW, a nonlocal van der Waals functional that was trained on molecules, solids and surfaces, with spin. DFT starts from a learned potential's guess (PET-MAD or PET-OMat) where that lies near the starting structure, and from the starting structure too where the guess goes far. A few collinear magnetic orders are tried wherever a moment survives, and the relaxation keeps the starting symmetry unless such an order lowers it. All this is at 0 K, for perfectly ordered crystals, without zero-point energy, spin–orbit coupling or a Hubbard U. VASP gives the energies, forces and stresses, and our own optimiser moves the atoms and the cell, with the stress corrected for the finite cutoff.", "caveats": ["This hexagonal YAlO₃ follows an early report. A later study finds that compound to hold carbonate."]}, "structure": {"cell": {"a": 3.483, "c": 11.515}, "sites": [["Y", "2a", 0, 0, 0], ["Al", "2c", "1/3", "2/3", 0.25], ["O", "2b", 0, 0, 0.25], ["O", "4f", "1/3", "2/3", 0.0916]], "relaxed_in": "BEEF-vdW", "starting_structure": "a calculated one from the Materials Project", "before_relaxation": {"space_group": "P6_3/mmc", "cell": {"a": 3.489, "c": 11.484}, "sites": [["Y", "2a", 0, 0, 0], ["Al", "2c", "1/3", "2/3", 0.25], ["O", "2b", 0, 0, 0.25], ["O", "4f", "1/3", "2/3", 0.0917]]}}, "values": {"volume_Å3_per_atom": 12.1, "density_g_per_cm3": 4.5, "formation_energy_eV_per_atom": -3.276, "band_gap_eV": 3.73, "least_direct_gap_eV": 4.05, "magnetic_order": "none"}, "notes_on_the_results": {"notes": ["Relaxed YAlO₃: space group P6_3/mmc, 10 atoms in the primitive cell, 12.10 Å³ per atom, 4.50 g/cm³", "Neighbours: Y has 8 O (6 at 2.27 and 2 at 2.88 Å). Al has 5 O (2 at 1.82 and 3 at 2.01 Å) [AlO₅ trigonal bipyramid]. O1 has 3 Al at 2.01 Å and 2 Y at 2.88 Å. O2 has 1 Al at 1.82 Å and 3 Y at 2.27 Å. The shortest Y–Y distance is 3.48 Å, Al–Al 3.48 Å and Y–Al 3.51 Å.", "Formation energy: −3.276 eV per atom, from hcp Y (space group P6_3/mmc), fcc Al (space group Fm-3m) and O₂ molecules.", "Magnetism: no moments survive from a start with parallel spins.", "Band gap (BEEF-vdW): 3.73 eV, indirect, from K to Γ. The least direct gap is 4.05 eV, at Γ."]}, "run_times": {"this_calculation": ["The learned potential PET-MAD, first guess at the structure, which DFT may not use (10 atoms): 9 s on 4 vCPUs (Intel Xeon).", "VASP, BEEF-vdW single point, 2 runs (10 atoms): 30 s (54 k-points, spin-polarised, light settings) and 47 s (243 k-points) on 16 vCPUs.", "The learned potential PET-OMat, finite-difference Hessian to precondition DFT's relaxation (10 atoms): 9 s on 4 vCPUs (Intel Xeon).", "VASP, BEEF-vdW relaxation (10 atoms, 54 k-points, 3 steps): 75 s on 16 vCPUs (Intel Xeon).", "VASP, BEEF-vdW single point with band energies (10 atoms, 98 k-points, bands at 64 k-points): 3.2 min on 16 vCPUs (AMD EPYC).", "Together these used 93 vCPU-minutes."]}}